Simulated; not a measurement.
{"formula": "Na2InGaF6", "space_group": "R3", "property": "effective masses", "method": {"name": "r²SCAN without spin–orbit coupling or phonons, as the bare bands' conductivity masses, averaged over each edge's carriers at 300 K", "program": "The DFT code and BoltzTraP2 26.3.1", "known_error": "We have no test on bands as narrow as its holes', whose masses depend strongly on the functional, and whose real carriers often hop as small polarons, while in our tests the electrons' masses of 12 semiconductors were 8% off HSE06's."}, "notes": ["A carrier's mass is the harmonic mean over directions.", "The distance to the next band is the least at one k-point, among the states within 0.1 eV of the edge.", "Coordinates of k are in the reciprocal axes of the conventional cell.", "The remaining notes are on the crystal's structure and ground state.", "The gap of a halide in r²SCAN is typically 25 to 35% too narrow, by our tests."], "values": {"electron_mass_mₑ": 0.8, "electron_masses_by_direction_mₑ": {"in the ab plane": 0.92, "along c": 0.63}, "electron_density_of_states_mass_mₑ": 0.8, "effective_density_of_conduction_states_at_300_K_per_cm3": 1.8e+19, "conduction_bottom_at": "zone-boundary point k = (0, 0, 1.5)", "distance_to_the_next_conduction_band_eV": 2.35, "hole_mass_mₑ": 4.4, "hole_masses_by_direction_mₑ": {"in the ab plane": 3.7, "along c": 7.8}, "hole_density_of_states_mass_mₑ": 15, "effective_density_of_valence_states_at_300_K_per_cm3": 1.4e+21, "valence_top_at": "near k = (0.69, −0.44, 0.53)", "distance_to_the_next_valence_band_eV": 2.87}, "structure": {"cell": {"a": 5.675, "c": 15.965}, "sites": [["Na", "3a", 0, 0, 0], ["Na", "3a", 0, 0, 0.4702], ["In", "3a", 0, 0, 0.2105], ["Ga", "3a", 0, 0, 0.6693], ["F", "9b", 0.0522, 0.7648, 0.5932], ["F", "9b", 0.0647, 0.3684, 0.3958]], "relaxed_in": "r²SCAN", "starting_structure": "a calculated one from the Alexandria database"}, "ground_state": {"method": "r²SCAN", "program": "dft", "energy_above_hull_meV_per_atom": 60, "magnetic_order": "none"}, "run_times": {"this_property": ["r²SCAN single point with band energies, 2 runs (10 atoms, 4×4×4 k-mesh): 5 s (bands at 1 k-point) and 16 s (bands at 74 k-points) on 4 vCPUs (Intel Xeon).", "r²SCAN single point with band energies, 4 runs (10 atoms, 4×4×4 k-mesh): from 9 s (bands at 279 k-points) to 16 s (bands at 320 k-points) on 16 vCPUs (Intel Xeon), summing to 45 s.", "BoltzTraP2, band interpolation and Boltzmann transport (10 atoms, 2 bands, 572 irreducible k-points): 6 s on 4 vCPUs (Intel Xeon).", "Together these used 14 vCPU-minutes."]}}